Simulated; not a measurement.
{"formula": "Sc4S3", "space_group": "Cmmm", "property": "surface energy and work function", "of": {"face": "(2 0 1)", "termination": "Sc4S3, with Sc4S3 at 2.56 Å beneath it as cut"}, "method": {"name": "r²SCAN on a slab", "program": "dft", "known_error": "In our r²SCAN tests, work functions were 0.2 eV too low on average and up to 0.7 (37 faces of 16 crystals), and five elements' mean surface energies within 21% of measurement; compounds' are untested."}, "notes": ["The surface stress is rough: in our test on one face of a metal, it went from 0.8 to 1.9 N/m with the mesh and the thickness.", "The cut breaks 30.6 Sc–Sc (3.61 to 3.64 Å) and 11.5 Sc–S (2.56 to 2.57 Å) bonds per nm², for the two new faces together.", "The slab is bare and stoichiometric. A learned potential (PET-OMat) chose its cut and starting positions, from which r²SCAN relaxed it. A reconstruction may have been missed, and no other thickness was tried."], "structure": {"cell": {"a": 7.232, "b": 10.189, "c": 3.638}, "sites": [["Sc", "4g", 0.2498, 0, 0], ["Sc", "4j", 0, 0.2501, 0.5], ["S", "2c", 0.5, 0, 0.5], ["S", "4e", 0.25, 0.25, 0]], "relaxed_in": "r²SCAN", "starting_structure": "a calculated one from the Alexandria database", "slab": {"atoms": 28, "thickness_A": 10.3, "surface_cell": {"a": 7.23, "b": 7.23, "gamma": 89.6}}}, "values": {"surface_energy_J_per_m2": 0.72, "work_function_eV": 2.86, "tensile_surface_stress_averaged_over_directions_N_per_m": 1.6, "outer_atoms_move_out_from_slab_middle_A": {"Sc": {"least": -0.34, "greatest": -0.14}, "S": {"least": 0.12, "greatest": 0.22}}}, "ground_state": {"method": "r²SCAN", "program": "dft", "energy_above_hull_meV_per_atom": 10, "magnetic_order": "none"}, "run_times": {"this_property": ["The learned potential PET-OMat, first guess at the structure, which DFT may not use (7 atoms): 11 s on 4 vCPUs (AMD EPYC).", "The learned potential PET-OMat, screening and relaxations of candidate slabs, 3 runs (at most 112 atoms): from 60 s (1 face) to 2.3 min (13 faces) on 16 vCPUs (AMD EPYC), summing to 4.3 min.", "r²SCAN relaxation in a fixed cell, 2 runs (cell with vacuum, 5 steps): 49 s (28 atoms, 25 k-points) and 90 s (21 atoms, 50 k-points) on 4 vCPUs (Intel Xeon).", "r²SCAN single point, 4 runs: from 24 s (7 atoms, 1,560 k-points) to 2.9 min (21 atoms, 120 k-points, cell with vacuum) on 4 vCPUs (Intel Xeon), summing to 5.4 min.", "r²SCAN relaxation in a fixed cell, 2 runs (cell with vacuum, 5 steps): 45 s (21 atoms, 60 k-points) and 51 s (42 atoms, 30 k-points) on 16 vCPUs (AMD EPYC).", "r²SCAN single point, 4 runs: from 12 s (7 atoms, 1,485 k-points) to 40 s (42 atoms, 75 k-points, cell with vacuum) on 16 vCPUs (AMD EPYC), summing to 1.8 min.", "Together these used 2.6 vCPU-hours.", "These runs were for 4 cuts of its faces together."]}}